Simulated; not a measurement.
{"film": "amorphous In–Ga oxide (In:Ga = 3:1)", "defect": "an oxygen vacancy", "method": "Plane-wave PAW DFT in VASP 6.6.1, with the potentials In_d, Ga_d_GW, Zn, O and H, at 450 eV, in a periodic amorphous cell of about 72 metal atoms, made self-consistent at the one k-point (¼, ¼, ¼). Each run begins with a rough one in PBEsol, which in a charged cell gives a BRMIX warning, as it starts from neutral atoms. Every run is a single point at a structure that r²SCAN relaxed in our DFT code, in a cell that a learned potential had quenched. A defect's structure is a minimum from a search about one site. It needn't be the lowest there, nor its charge the stable one. The cell has one defect for about 100 O, and a uniform background cancels any charge. Its O are matched to the perfect film's by the least movement, which also names any vacant site, and a distance from the defect is from the nearest of that site and its H. r²SCAN and LAK are meta-GGAs, and HSE06 is a screened hybrid. A shift is a core electron's binding energy, as XPS sees it, less its element's mean in the perfect cell. An initial-state shift has no hole, and is that of the depth of r²SCAN's 1s level, for the metals too. A shift with the hole comes from the cost in total energy of taking an electron from one atom's O 1s, In 3d, Ga 2p or Zn 2p shell and out of the cell, while the valence electrons relax, without spin, and the atoms and the other core electrons are held. That cost less the 1s level's depth is set against its mean over eight O, or two atoms of that metal, drawn at random from the perfect cell, and the difference is added to the initial-state shift. A defect's cell is aligned with the perfect one on the levels of the half of the atoms that lie furthest from the defect. The atoms described are any hydroxyl's O, the nearest metal to any H on metal and, where electrons are trapped, the nearby metal or pair of metals whose spheres gain most s electrons in r²SCAN. Beside an H, those must also match the metals that hold the electrons in our DFT code. If that leaves no O or no metal, the most changed one is added, which is that within 4 Å whose 1s level the defect moves most, up or down. In, Ga and Zn count as bonded to O within 2.65, 2.35 and 2.5 Å, and to H within 2.45, 2.2 and 2.25, and H to O within 1.3.", "film's_making": "The film is modelled by 8 cubic, periodic and stoichiometric cells of 180 atoms, with no surface and no hydrogen of their own. A learned potential cooled each from a melt, at 10 K/ps from 1,900 to 700 K, at no pressure. r²SCAN relaxed the cells to zero pressure, though a cube keeps a shear stress of about 1 GPa, and aged them: it put a vacancy (neutral, and +2) or a proton at each O, or a hydride beside each metal atom, relaxed, undid that and relaxed again, and kept any form that was over 0.04 eV lower with no O–O or metal–metal bond. A wider search can still find lower ones. A sputtered or ALD film isn't made so, and its structure may differ.", "known_errors": "An initial-state shift can have the wrong sign beside a defect: in our first 450 or so defects, r²SCAN's hole added 0.4 to 1.0 eV at a hydroxyl, and took 0.3 to 1.0 eV from a metal with trapped electrons, 0.2 ± 0.1 from a hydride's metal and 0.1 ± 0.2 from an O beside a vacancy. Beside a charged defect that was alone, with no free carriers, the shifts would be roughly 0.2 eV higher for each positive charge and lower for each negative one, which can be 100% of them, and that isn't added. The few drawn atoms leave the zero of the shifts with a hole unsure by about 0.04 eV, or 8% of a shift of 0.5 eV. In five defects' cells, a cutoff of 600 eV or four k-points moved r²SCAN's shifts by at most 0.01 eV, or 2% of their mean size. Between gases, such shifts were within about 5% of those of PySCF with all electrons, though each metal had only two or three gases. No larger cell was tried, and no second code has repeated a film.", "lab_check": "Against hydroxyls' measured O 1s shifts in eight crystalline hydroxides and oxyhydroxides, r²SCAN's were 14% (0.16 eV) off on average, mostly too small, which passes our bar of 25%. LAK's and HSE06's were 12% off. In amorphous InGaZnO₄, ZnGa₂O₄ and ZnAl₂O₄, seven separations of O 1s from a metal's line, less the same in that metal's own oxide, were 92% (0.23 eV) off in r²SCAN, which misses that bar, though the sources themselves scatter by 0.1 to 0.3 eV. The shifts of metal–metal bonds in GaSe and InSe had the right sign and were 33% too small, but are too few for a test. No shift at a vacancy or a hydride was checked.", "series": "XPS shifts: oxygen vacancies in amorphous In–Ga oxide (In:Ga = 3:1)", "cell": {"name": "cell 7, site 149", "atoms_with_no_defect": "In54 Ga18 O108", "side_Å": 13.26, "film's_density_g/cm³": 6.51}, "charge": "+2", "metals_about_the_vacant_site_in_the_perfect_film": "In2Ga2", "atoms_within_4_Å_of_the_defect_or_described_below,_by_their_numbers_in_this_cell,_xyz_in_Å": "the vacant site: 0.00 0.00 0.00; O 85: 1.01 0.73 -1.64; O 88: -1.83 0.22 1.15; Ga 67: -1.71 -1.52 0.20; In 0: -0.08 1.62 1.64; Ga 62: 2.23 0.86 -0.26; O 140: 2.21 -0.77 0.85; O 127: -0.52 2.48 -0.16; In 43: -1.08 1.47 -1.86; O 90: -0.49 -2.44 -0.80; O 96: 0.28 0.03 2.94; O 148: 2.06 2.12 1.16; O 100: -1.82 -0.16 -2.86; Ga 71: 1.95 -0.76 2.71; In 23: 1.50 -3.14 -0.23; O 115: -3.30 -1.00 -0.52; O 159: 2.45 -1.82 -1.74; O 118: -1.89 -2.57 1.70; Ga 65: -3.49 1.08 0.42; In 38: -1.82 -0.93 3.09; In 3: 1.71 -0.23 -3.35; O 102: -3.14 1.95 -1.21", "about_this_form": ["The film doesn't go back once this defect is undone, so its changes include a lasting rearrangement."], "atoms": [{"line": "O 1s of atom 148", "is": "the most changed O within 4 Å", "neighbours_(and_how_many_O_each_metal_has)": "Ga at 1.91 Å (4 O), In at 2.25 Å (5 O), In at 2.26 Å (5 O), In at 2.53 Å (6 O)", "from_the_defect_Å": 3.18, "in_the_perfect_film": "In at 2.10 Å (5 O), In at 2.15 Å (6 O), In at 2.17 Å (6 O)", "moved_from_there_Å": 0.39, "initial-state_shift_in_r²SCAN_eV": 1.04, "of_which_the_change_from_the_perfect_film_eV": 0.98, "shift_with_the_hole_eV": {"r²SCAN": 0.79, "LAK": 0.83, "HSE06": 0.81}}, {"line": "In 3d of atom 0", "is": "the most changed metal within 4 Å", "neighbours": "O at 2.04, 2.07, 2.09, 2.26 and 2.29 Å; nearest metal Ga at 3.09 Å", "from_the_defect_Å": 2.31, "in_the_perfect_film": "O at 2.09, 2.14, 2.17, 2.19, 2.24 and 2.32 Å; nearest metal In at 3.33 Å", "moved_from_there_Å": 0.09, "initial-state_shift_in_r²SCAN_eV": 0.44, "of_which_the_change_from_the_perfect_film_eV": 0.67, "shift_with_the_hole_eV": {"r²SCAN": 0.38, "LAK": 0.43, "HSE06": 0.39}}], "other_atoms_within_4_Å": {"columns": "the atom (and its neighbours), its distance from the defect in Å, its initial-state shift in r²SCAN, and the change in that from the perfect film, in eV", "rows": ["O 85 (In2Ga) 2.06 0.25 0.56", "O 88 (In2Ga2, was In3Ga) 2.17 0.83 0.86", "Ga 67 (4 O) 2.30 0.42 0.53", "Ga 62 (4 O, was 5 O) 2.41 0.53 0.27", "O 140 (InGa2) 2.49 0.62 0.47", "O 127 (In3) 2.54 0.09 0.37", "In 43 (5 O, was 6 O) 2.61 0.05 0.13", "O 90 (In2Ga) 2.61 0.34 0.43", "O 96 (In3Ga) 2.95 0.52 0.16", "O 100 (In2Ga) 3.39 0.00 0.13", "Ga 71 (4 O) 3.43 0.33 0.07", "In 23 (5 O, was 6 O) 3.49 0.33 0.27", "O 115 (InGa3, was InGa2) 3.49 0.09 -0.01", "O 159 (In3Ga, was In2Ga2) 3.52 0.24 -0.01", "O 118 (In3Ga) 3.61 0.26 0.04", "Ga 65 (5 O, was 4 O) 3.67 0.47 0.54", "In 38 (6 O) 3.71 -0.09 0.29", "In 3 (5 O, was 4 O) 3.77 0.44 0.20", "O 102 (In2Ga) 3.89 0.11 0.18"]}, "initial-state_shifts_in_r²SCAN_of_the_cell's_107_O": {"mean_change_from_the_perfect_film_of_the_12_within_4_Å_eV": 0.35, "greatest_eV": {"here": 1.04, "at_the_same_sites_in_the_perfect_film": 0.94}, "number_over_+0.8_eV": {"here": 2, "at_the_same_sites_in_the_perfect_film": 2}}, "rough_addition_to_the_shifts_beside_the_defect_if_it_were_alone,_with_no_background_or_free_carriers,_as_a_point_charge_in_the_film's_calculated_static_permittivity_eV": 0.34, "mean_seconds_for_one_hole_on_16_vCPUs,_with_the_last_two_starting_from_r²SCAN's_orbitals": {"the start in PBEsol": 224, "r²SCAN": 346, "LAK": 522, "HSE06": 1916}, "run_times": ["r²SCAN ground state, with core levels and field gradients, in VASP, 2 runs (179 to 180 atoms): 582 to 654 s each on 16 vCPUs (Intel Xeon).", "single points with a core hole in r²SCAN, then LAK, then HSE06, in VASP, 2 runs (179 atoms): 2,842 to 3,178 s each on 16 vCPUs (AMD EPYC, Intel Xeon).", "LAK ground state, with core levels and field gradients, in VASP (179 atoms): 1,154 s on 16 vCPUs (AMD EPYC).", "HSE06 ground state, with core levels and field gradients, in VASP (179 atoms): 2,450 s on 16 vCPUs (Intel Xeon)."]}